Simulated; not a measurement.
{"formula": "MoO3", "space_group": "Pnma", "property": "the optical frequencies, with the atoms that move in each", "method": {"name": "lattice dynamics at Γ, starting from the crystal as relaxed in PBE0", "program": "our DFT code", "run_in": "PBE0", "as_run": ["Our DFT code calculated the vibrations at Γ by perturbation theory in PBE0, for the relaxed crystal. The force constants come from a coarser k-mesh than usual, and are corrected by the change that r²SCAN shows between the two."], "in_general": "The harmonic frequencies at the zone centre of the primitive cell are calculated in the ground state's own method and magnetic order, for a metal or an insulator. They leave out the longitudinal shift, anharmonicity and the rest of the zone, so they can't show that a crystal is stable. Against 15 or more crystals' measurements, r²SCAN's and HSE06's highest frequency was typically 2 or 3% off, more if soft. Our DFT code gives the force constants, or VASP the forces on displaced atoms, from which our own scripts take them. The scripts impose the crystal's symmetry and the acoustic sum rule, and find the modes."}, "notes": ["Our DFT code calculated the vibrations at Γ by perturbation theory in PBE0, for the relaxed crystal. The force constants come from a coarser k-mesh than usual, and are corrected by the change that r²SCAN shows between the two."], "caution": "Some of these results are doubtful; see the notes after them.", "structure": {"cell": {"a": 16.38, "b": 3.653, "c": 3.91}, "sites": [["Mo", "4c", 0.0894, 0.25, 0.0775], ["O", "4c", 0.077, 0.25, 0.5161], ["O", "4c", 0.1896, 0.25, 0.0332], ["O", "4c", 0.4437, 0.25, 0.499]], "relaxed_in": "PBE0", "starting_structure": "a measured one from the Crystallography Open Database"}, "values": {"lowest_optical_vibration_at_Γ_in_cm⁻¹": 15, "highest_vibration_at_Γ_without_the_longitudinal_shift_in_cm⁻¹": 1104}, "notes_on_the_results": {"notes": ["Optical vibrations at Γ in cm⁻¹, each with the element that has the largest share of its kinetic energy: 15 (67% Mo), 18 (67% Mo), 19 (67% Mo), 75 (70% Mo), 77 (71% Mo), 108 (72% Mo), 111 (75% Mo), 127 (69% Mo), 128 (69% Mo), 192 (100% O), 199 (100% O), 205 (92% O), 212 (94% O), 226 (96% O), 230 (97% O), 238 (98% O), 242 (98% O), 275 (71% O), 278 (71% O), 289 (82% O), 291 (82% O), 348 (86% O), 349 (87% O), 350 (86% O), 353 (87% O), 368 (93% O), 369 (93% O), 372 (92% O), 374 (90% O), 459 (81% O), 479 (89% O), 479 (89% O), 497 (83% O), 542 (96% O), 542 (96% O), 649 (98% O), 649 (98% O), 808 (90% O), 817 (90% O), 818 (90% O), 818 (90% O), 1058 (87% O), 1102 (85% O), 1102 (85% O), 1104 (85% O). In a polar crystal these are the transverse frequencies.", "The lowest frequency is too near zero to tell whether the crystal would distort, since for such a vibration a real one under 20 cm⁻¹ can't be told from an imaginary one.", "Each element's frequency in cm⁻¹, if one of its atoms moved in every primitive cell, all in step, with the other atoms held, as a root mean square over sites and directions: Mo 339 and O 532. That leaves out the forces between an atom and its own copies, the nearest 3.7 Å away, so an atom that moved alone could be far faster. The root mean square of all the frequencies at Γ, with the three acoustic ones as zero, is 491 cm⁻¹."], "on_the_method": {"caveats": ["The lowest frequency is too near zero to tell whether the crystal would distort, since for such a vibration a real one under 20 cm⁻¹ can't be told from an imaginary one."]}}, "run_times": {"this_calculation": ["Our DFT code, PBE0 DFPT Γ-point phonons with their ground state (16 atoms, 18 k-points): 7.1 min on 16 vCPUs (AMD EPYC).", "Our DFT code, r²SCAN DFPT Γ-point phonons with their ground state, 2 runs (16 atoms): 38 s (18 k-points) and 2.2 min (40 k-points) on 16 vCPUs (AMD EPYC).", "Together these used 2.7 vCPU-hours."]}}